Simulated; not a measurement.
{"material": "amorphous Zr₄₀La₃₁Hf₂₉ oxynitride with 6% N", "family": "amorphous high-κ oxides", "design": {"base": "Zr", "second": "Hf", "second_percent": 29, "third": "La", "third_percent": 31, "fourth": null, "fourth_percent": 0, "nitrogen": 6}, "nominal_atomic_percent": {"Hf": 10.39, "La": 11.11, "N": 3.85, "O": 60.32, "Zr": 14.33}, "method": "One cell of this glass, which learned potentials quenched from the melt and DFT then relaxed. One cell's values scatter about the glass's. Springs kept the hot anions from pairing. So fast a quench leaves more disorder than a real glass has, and the composition may really crystallise or unmix. VASP then calculated the cells in r²SCAN+rVV10 at one k-point, without spin. A cell counts as relaxed if no force is over 0.15 eV/Å. A learned potential proposes how the ions follow a strain or a field, and directions in which it slides are pinned. That can leave one cell's modulus a fifth too high. The moduli are Voigt's averages, an upper bound. Neighbours are counted within 1.32 times the cation's usual distance to its three nearest anions, and their means are over the cations. The mean bond length averages each kind of bond's median. The formation energy is from the elements' crystals and molecules, whose runs had their own cutoff and k-meshes, with no correction. The electrons' responses are plain r²SCAN's. The spectrum is of independent electrons on a finer mesh, with the empty bands raised by HSE06's shift. Tauc's line is fitted where α is 30,000 to 200,000 per cm, and no gap is given where it ends well below the cells' lowest transitions. The index is at 633 nm, from ε∞ in a finite field, with that spectrum's dispersion.", "check_against_measurements": {"summary": "Against measurements on dense films and bulk glasses of oxides and oxynitrides, this method's mean error, and its root-mean-square error in a change, were: density 1% low and 5% (45 cases); Young's modulus 18% low and 21% (29 cases); index 1% high and 3% (34 cases); dielectric constant κ 3% low and 37% (76 cases); Tauc gap 13% low and 23% (31 cases, and 1 with no value). Over amorphous materials of all sorts, they were 1% high and 2% for 50 bond lengths, and 1% high and 13% for 53 coordination numbers. No formation energy or thermal conductivity was compared.", "properties": {"density": {"bar": "met", "least_change_taken_as_resolved": "12%"}, "Young's modulus": {"bar": "missed, with an error in a change of 21% (23% among films), against a bar of 11% and 64% for predicting no change", "least_change_taken_as_resolved": "26%"}, "refractive index": {"bar": "missed, with an error in a change of 4.1% among films, against a bar of 3.5% and 19% for predicting no change", "least_change_taken_as_resolved": "7%"}, "dielectric constant κ": {"bar": "missed, with an error in a change of 37% (45% among films), against a bar of 15% and 90% for predicting no change", "least_change_taken_as_resolved": "57%"}, "Tauc gap": {"bar": "missed, with an error in a change of 23%, against a bar of 9% and 39% for predicting no change", "least_change_taken_as_resolved": "26%"}, "mean bond length": {"bar": "missed, with an error in a change of 2.7% among films, against a bar of 2% and 22% for predicting no change", "least_change_taken_as_resolved": "4%"}, "mean coordination number": {"bar": "missed, with an error in a change of 13% (15% among films), against a bar of 10% and 69% for predicting no change", "least_change_taken_as_resolved": "17%"}}}, "known_limit": "In the comparison with measurements, five of nine films with much La or Zr had a calculated κ of 1.6 to 1.8 times the measured one, though two of LaLuO₃ had a third too little. So a rise in κ that comes from adding either may not be real.", "atoms_in_the_cell": {"Hf": 11, "La": 10, "N": 4, "O": 59, "Zr": 14}, "density_g_per_cm3": 6.861, "youngs_modulus_gpa": 110.54, "mean_coordination": 6.514, "mean_bond_length_angstrom": 2.233, "formation_energy_ev_per_atom": -3.588, "static_dielectric_constant": 20.221, "refractive_index": 2.147, "tauc_gap_ev": 3.95, "bulk_modulus_gpa": 88.264, "shear_modulus_gpa": 42.803, "electronic_dielectric_constant": 4.443, "hse06_gap_between_levels_at_gamma_ev": 4.342, "failures": [], "structure_from_the_learned_potential": {"cubic_cell_side_angstrom": 11.178, "positions_angstrom": {"Hf": [[2.09, 6.716, 8.328], [1.342, 0.812, 6.177], [4.356, 10.854, 5.073], [9.669, 3.476, 1.848], [6.052, 5.678, 2.994], [8.734, 5.81, 7.362], [5.733, 4.981, 6.018], [3.902, 5.567, 0.681], [9.106, 0.478, 5.351], [9.292, 8.411, 9.395], [9.229, 2.165, 8.186]], "La": [[10.685, 5.111, 10.013], [1.038, 6.324, 2.632], [3.131, 3.321, 8.833], [5.91, 1.384, 7.78], [3.987, 0.641, 0.288], [6.839, 8.749, 6.605], [9.05, 8.615, 2.103], [3.33, 3.123, 4.073], [1.206, 8.826, 11.039], [10.868, 8.514, 5.824]], "N": [[5.6, 4.012, 4.192], [2.337, 5.344, 4.892], [7.851, 6.541, 2.494], [5.885, 4.802, 1.137]], "O": [[2.217, 10.154, 1.753], [11.088, 1.965, 1.906], [8.102, 8.082, 11.079], [5.374, 8.461, 8.531], [2.574, 7.214, 0.92], [4.587, 6.83, 2.324], [1.315, 10.374, 7.465], [7.737, 10.588, 0.196], [1.568, 7.368, 6.543], [3.541, 0.571, 6.886], [6.726, 6.298, 7.454], [1.319, 4.81, 7.976], [2.718, 4.6, 2.167], [10.192, 7.451, 3.852], [1.465, 1.907, 7.944], [7.757, 9.481, 8.792], [2.504, 1.68, 2.225], [7.635, 2.135, 9.37], [8.11, 1.077, 3.777], [0.17, 4.444, 0.922], [11.048, 0.14, 4.593], [8.806, 6.322, 9.425], [3.465, 5.763, 9.731], [8.146, 3.883, 3.123], [10.507, 10.005, 9.917], [8.775, 4.501, 0.274], [6.035, 10.781, 6.243], [9.63, 4.089, 8.027], [0.28, 7.197, 9.275], [5.75, 1.983, 1.402], [8.391, 2.075, 1.023], [10.44, 0.879, 7.065], [7.805, 5.112, 5.63], [3.237, 3.768, 11.118], [2.401, 0.251, 4.473], [2.782, 8.343, 9.183], [1.632, 1.899, 10.565], [5.35, 6.684, 4.933], [10.55, 10.584, 1.603], [5.079, 1.339, 4.159], [4.958, 3.521, 7.154], [1.28, 2.766, 5.415], [8.025, 1.683, 6.653], [5.075, 10.799, 9.385], [6.439, 4.897, 9.797], [4.824, 9.489, 3.686], [2.395, 10.752, 9.884], [2.358, 8.037, 3.732], [9.216, 7.808, 7.368], [10.273, 5.855, 5.957], [10.216, 1.503, 9.873], [3.836, 9.072, 6.28], [4.87, 9.66, 0.714], [10.644, 4.572, 3.48], [8.778, 9.754, 5.444], [3.978, 6.2, 7.223], [5.675, 7.24, 10.795], [10.768, 7.558, 1.023], [5.04, 2.265, 9.944]], "Zr": [[3.548, 9.914, 8.192], [6.628, 2.316, 3.203], [0.841, 4.664, 5.938], [1.671, 3.065, 1.01], [7.424, 6.07, 0.169], [6.577, 3.059, 10.973], [6.261, 9.3, 10.357], [9.351, 0.453, 0.293], [9.071, 5.651, 4.062], [3.337, 7.2, 5.316], [3.772, 8.708, 2.231], [5.262, 6.437, 8.927], [0.99, 0.302, 2.762], [0.762, 0.499, 9.15]]}}, "structure_relaxed_by_dft": {"cubic_cell_side_angstrom": 11.086, "positions_angstrom": {"Hf": [[2.04, 6.649, 8.184], [1.349, 0.759, 6.107], [4.364, 10.735, 5.017], [9.585, 3.452, 1.848], [6.047, 5.632, 3.083], [8.661, 5.815, 7.296], [5.607, 4.965, 6.056], [3.915, 5.487, 0.713], [9.007, 0.438, 5.315], [9.214, 8.39, 9.315], [9.146, 2.174, 8.115]], "La": [[10.584, 5.156, 9.956], [1.021, 6.284, 2.562], [3.094, 3.314, 8.767], [5.872, 1.346, 7.723], [3.927, 0.658, 0.278], [6.729, 8.605, 6.488], [8.979, 8.596, 2.034], [3.333, 3.052, 4.042], [1.207, 8.739, 10.898], [10.814, 8.528, 5.732]], "N": [[5.564, 3.954, 4.232], [2.352, 5.287, 4.881], [7.799, 6.543, 2.445], [5.866, 4.737, 1.236]], "O": [[2.246, 10.065, 1.694], [10.938, 1.882, 1.834], [7.97, 8.043, 10.974], [5.393, 8.379, 8.495], [2.584, 7.167, 0.909], [4.49, 6.699, 2.429], [1.296, 10.232, 7.383], [7.761, 10.495, 0.323], [1.616, 7.435, 6.44], [3.529, 0.526, 6.802], [6.636, 6.146, 7.496], [1.248, 4.774, 7.86], [2.659, 4.546, 2.155], [10.188, 7.426, 3.736], [1.466, 1.89, 7.825], [7.708, 9.507, 8.737], [2.459, 1.647, 2.213], [7.574, 2.129, 9.304], [8.159, 1.14, 3.713], [0.156, 4.402, 0.922], [10.967, 0.006, 4.594], [8.69, 6.309, 9.35], [3.335, 5.669, 9.678], [8.093, 3.931, 3.142], [10.412, 9.991, 9.87], [8.696, 4.473, 0.278], [6.06, 10.687, 6.147], [9.534, 4.093, 7.943], [0.256, 7.22, 9.094], [5.647, 1.952, 1.386], [8.258, 2.093, 1.068], [10.344, 0.834, 7.029], [7.683, 5.305, 5.506], [3.322, 3.65, 0.008], [2.42, 0.196, 4.416], [2.839, 8.199, 9.121], [1.626, 1.897, 10.437], [5.35, 6.68, 4.949], [10.539, 10.418, 1.608], [5.099, 1.28, 4.082], [4.851, 3.424, 7.092], [1.235, 2.67, 5.268], [7.959, 1.72, 6.566], [5.017, 10.7, 9.323], [6.258, 4.853, 9.799], [4.767, 9.265, 3.726], [2.346, 10.637, 9.781], [2.25, 8.023, 3.676], [9.116, 7.806, 7.296], [10.201, 5.859, 5.889], [10.138, 1.565, 9.814], [3.9, 8.971, 6.256], [4.899, 9.63, 0.772], [10.615, 4.504, 3.515], [8.646, 9.618, 5.286], [3.945, 6.123, 7.161], [5.535, 7.167, 10.821], [10.622, 7.39, 0.812], [4.993, 2.208, 9.821]], "Zr": [[3.517, 9.819, 8.144], [6.608, 2.317, 3.143], [0.787, 4.564, 5.798], [1.665, 3.039, 1.002], [7.354, 6.037, 0.242], [6.489, 3.035, 10.89], [6.235, 9.24, 10.308], [9.342, 0.502, 0.355], [9.044, 5.662, 4.025], [3.325, 7.212, 5.186], [3.759, 8.609, 2.161], [5.137, 6.405, 8.926], [1.005, 0.238, 2.747], [0.724, 0.514, 9.055]]}}, "run_times": ["melt and quench on the learned potential PET-MAD-S 1.6 (with VASP's single points, to correct its pressure), 6 runs (98 to 103 atoms): 7,478 to 10,965 s each on 4 vCPUs (AMD EPYC).", "r²SCAN+rVV10 relaxation in VASP, 6 runs (98 to 103 atoms): 790 to 3,066 s each on 16 vCPUs (AMD EPYC, Intel Xeon).", "r²SCAN response to a field in VASP, 4 runs (98 to 103 atoms): 4,301 to 6,452 s each on 16 vCPUs (AMD EPYC).", "r²SCAN+rVV10 force constants in VASP, 4 runs (98 to 103 atoms): 1,007 to 1,150 s each on 16 vCPUs (AMD EPYC, Intel Xeon).", "r²SCAN+rVV10 elastic constants in VASP, 6 runs (98 to 103 atoms): 1,747 to 3,511 s each on 16 vCPUs (AMD EPYC, Intel Xeon).", "HSE06 levels in VASP, 4 runs (98 to 103 atoms): 302 to 680 s each on 16 vCPUs (AMD EPYC, Intel Xeon).", "r²SCAN optical spectrum in VASP, 4 runs (98 to 103 atoms): 1,311 to 1,864 s each on 16 vCPUs (AMD EPYC)."]}